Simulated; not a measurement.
{"formula": "LaOS", "space_group": "Cmce", "property": "point defect", "of": {"defect": "S vacancy"}, "method": {"name": "HSE06 supercell at one k-point, with the atoms held where r²SCAN left them after a search in PBEsol, and corrected for its size", "program": "VASP 6.6.1, with our DFT code for the band gap and the permittivities, and pydefect 0.10.1 for the correction", "known_error": "Seven anion vacancies' levels were 0.5 eV from measured ones on average."}, "notes": ["Charges from +2 to −2 were calculated, in a supercell of 72 atoms whose images lie 11.9 Å apart. There, at one mean-value k-point, away from Γ, VASP relaxed eight defect structures with PBEsol, and then, with r²SCAN, the best at each charge that the defect held. A relaxation stops, often at its first step in the second functional, once it is predicted to gain under 4 meV more in the first or 8 meV in the second, and that gain is counted. One that runs out of steps may have up to 50 meV left. The size correction (after Kumagai and Oba) uses a static permittivity of 12.6 to 16.8 by axis.", "The remaining notes are on the crystal's structure and ground state.", "The gap in r²SCAN is typically 20 to 30% too narrow, by our tests."], "caution": "Some of these results are doubtful; see the notes after them.", "structure": {"cell": {"a": 13.271, "b": 5.95, "c": 5.945}, "sites": [["La", "8d", 0.1612, 0, 0], ["O", "8e", 0.25, 0.2442, 0.25], ["S", "8f", 0, 0.1247, 0.625]], "relaxed_in": "r²SCAN", "starting_structure": "a measured one from the Crystallography Open Database"}, "values": {"host_band_gap_eV": 2.5, "stable_charges": null, "transition_levels": [{"charges": "0/-2", "above_valence_band_eV": null, "below_conduction_band_eV": null}]}, "ground_state": {"method": "r²SCAN", "program": "our DFT code", "energy_above_hull_meV_per_atom": 0, "magnetic_order": "none"}, "notes_on_the_results": {"notes": ["VASP then ran HSE06 on three of the defect's structures and on the perfect cell, with the atoms held. Those are the states that were stable in r²SCAN or might become so, and the hybrid hasn't tested any other charge. The valence-band top is the perfect cell's highest level, moved by r²SCAN's step from its k-point to the true top, and the gap of 2.5 eV is HSE06's by our DFT code.", "The study in r²SCAN has these doubts. A separate search, for the crystal's doping limits, found this defect lower, with a formation energy at the valence-band top of 6.03 eV at a charge of −3 and 7.83 eV at −4. So which charges are stable isn't settled, nor is any level or energy that this undercuts. The hybrid ran only on its structures, so a level beside a charge of −1, −2, −3 and −4 isn't settled here either.", "As the Fermi level rises through the gap, the defect's charge seems to go from 0 to −2. (0/−2) isn't settled, and came out 1.85 eV above the valence-band top and 0.65 eV below the conduction-band bottom. It takes more than one electron at once, but there the charge −1 lies 0.00 eV higher, so near that a negative U isn't shown. No positive state was found to be stable in the gap.", "Counting from the valence-band top, the study from r²SCAN's energies, in the same gap, has (0/−1) at 1.65 eV; (−1/−2) at 1.87 eV. Not all of that study's levels are settled.", "At a charge of 0, its nearest S (at first 2.10 Å away) moves about 0.6 Å inwards. At a charge of −2, its nearest S (at first 2.10 Å away) moves about 0.65 Å inwards.", "Much of the conduction-band bottom lies on La, whose 4f levels r²SCAN misplaces, so the defect's levels are less sure than usual.", "HSE06 often makes so wide a gap too narrow, by a few tenths of an eV or, in the widest, by over 2 eV, so levels may lie further from one edge or both than is given, and one just inside the true gap may be missed."]}, "run_times": {"this_property": ["Our DFT code, r²SCAN single point (12 atoms, 36 k-points): 7 s on 4 vCPUs (AMD EPYC).", "Our DFT code, HSE06 single point with band energies (12 atoms, 36 k-points, bands at 2 k-points): 71 s on 16 vCPUs (AMD EPYC).", "Our DFT code, r²SCAN single point with band energies (12 atoms, 90 k-points, bands at 4 k-points): 12 s on 4 vCPUs (AMD EPYC).", "Our DFT code, r²SCAN DFPT Γ-point phonons, permittivity and Born charges with their ground state (12 atoms, 64 k-points, further k-points of its own for the field's response): 41 s on 16 vCPUs (AMD EPYC).", "pydefect, finite-size charge corrections, 11 runs: 2 to 3 s each on 4 vCPUs (AMD EPYC), summing to 27 s.", "Its runs, timed or not, include those on the perfect crystal, and the semilocal search for the defect's structures."]}}